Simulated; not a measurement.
{"formula": "Sb4Se3S3", "space_group": "Pmc2_1", "property": "point defect", "of": {"defect": "Sb vacancy", "site": ["Sb", "2b", 0.5, 0.4212, 0.9395]}, "method": {"name": "HSE06 supercell at one k-point, with the atoms held where r²SCAN+rVV10 left them after a search in PBEsol, and corrected for its size", "program": "VASP 6.6.1, with our DFT code for the band gap and the permittivities, and pydefect 0.10.1 for the correction", "known_error": "This sort of defect wasn't checked systematically, but donors' levels deeper than 0.1 eV were 0.3 eV from measured ones on average, and anion vacancies' 0.5 eV."}, "notes": ["Charges from +1 to −3 were calculated, in a supercell of 60 atoms whose images lie 11.4 Å apart. There, at one mean-value k-point, away from Γ, VASP relaxed 39 defect structures with PBEsol, and then, with r²SCAN+rVV10, the best at each charge that the defect held. A relaxation stops, often at its first step in the second functional, once it is predicted to gain under 4 meV more in the first or 8 meV in the second, and that gain is counted. One that runs out of steps may have up to 50 meV left. The size correction (after Kumagai and Oba) uses a static permittivity of 12 to 130 by axis. Of three sites it is on the one that is lowest at a charge of −3, by 0.39 and 0.40 eV in PBEsol. Its other charges were started only there, and on another site its levels may differ. Of the four sites that Sb has, only three were calculated.", "At a charge of −1 or above, the vacancy's holes can bond the anions around it in many ways. So further starting structures brought those anions together, or moved one towards the empty site. The most promising new structures, if any, were also relaxed in r²SCAN+rVV10, and count where it finds them clearly lower. A still lower one isn't ruled out.", "Only the nearest neighbours are listed, so longer bonds may be left out.", "The remaining notes are on the crystal's structure and ground state.", "Without spin–orbit coupling, a narrow gap in r²SCAN+rVV10 of a compound of Sb, Te, Hg or Tl can be too wide as well as too narrow."], "caution": "Some of these results are doubtful; see the notes after them.", "values": {"host_band_gap_eV": 1.49, "stable_charges": [1, -3], "further_charges_may_be_stable": true, "transition_levels": [{"charges": "+1/-3", "above_valence_band_eV": 0.73, "below_conduction_band_eV": 0.76}]}, "structure": {"cell": {"a": 3.913, "b": 11.407, "c": 11.611}, "sites": [["Sb", "2a", 0, 0.0885, 0], ["Sb", "2a", 0, 0.2937, 0.3222], ["Sb", "2b", 0.5, 0.2098, 0.6225], ["Sb", "2b", 0.5, 0.4212, 0.9395], ["Se", "2a", 0, 0.049, 0.6869], ["Se", "2a", 0, 0.3815, 0.5285], ["Se", "2b", 0.5, 0.1233, 0.4152], ["S", "2a", 0, 0.3099, 0.8472], ["S", "2b", 0.5, 0.1968, 0.0932], ["S", "2b", 0.5, 0.4454, 0.2651]], "relaxed_in": "r²SCAN+rVV10", "starting_structure": "a calculated one from the Materials Project"}, "ground_state": {"method": "r²SCAN+rVV10", "program": "our DFT code", "energy_above_hull_meV_per_atom": 7, "magnetic_order": "none"}, "notes_on_the_results": {"notes": ["VASP then ran HSE06 on five of the defect's structures and on the perfect cell, with the atoms held. Those are the states that were stable in r²SCAN or might become so, and the hybrid hasn't tested any other charge. The valence-band top is the perfect cell's highest level, moved by r²SCAN's step from its k-point to the true top, and the gap of 1.5 eV is HSE06's by our DFT code. These values leave out spin–orbit coupling, which narrows the ground state's gap by 0.05 eV.", "As the Fermi level rises through the gap, the defect's charge goes from +1 to −3. (+1/−3) lies 0.73 eV above the valence-band top and 0.76 eV below the conduction-band bottom. It takes more than one electron at once (negative U), and there the charge 0 lies 0.65 eV higher, −1 lies 0.39 eV higher and −2 lies 0.45 eV higher.", "Counting from the valence-band top, the study from r²SCAN+rVV10's energies, in the same gap, has (+1/−3) at 0.62 eV.", "At a charge of −3, its 3 nearest S (at first 2.53 to 2.57 Å away) move by up to 0.4 Å outwards. At a charge of +1, one S atom nearby moves 2.5 Å, into the empty site, and then has 2 S at 2.06 Å.", "The study in r²SCAN has these doubts, which the hybrid hasn't tested. With the Fermi level at the valence-band top, Se on Sb's site and a distant vacancy of Se together cost 0.6 eV less, so there this vacancy may turn into such a pair."]}, "run_times": {"this_property": ["Our DFT code, r²SCAN single point, 2 runs (20 atoms): 11 s (20 k-points) and 1.7 min (90 k-points) on 4 vCPUs.", "Our DFT code, r²SCAN single point with band energies, 3 runs (20 atoms): from 8 s (48 k-points, bands at 4 k-points) to 37 s (20 k-points, bands at 60 k-points) on 16 vCPUs, summing to 73 s.", "Our DFT code, r²SCAN single point with band energies (20 atoms, 20 k-points, bands at 13 k-points): 23 s on 4 vCPUs (AMD EPYC 9R45).", "Our DFT code, HSE06 single point with band energies (20 atoms, 32 k-points, bands at 2 k-points): 2.9 min on 32 vCPUs (AMD EPYC).", "Our DFT code, r²SCAN DFPT Γ-point phonons, permittivity and Born charges with their ground state (20 atoms, 40 k-points, 160-point k-mesh for the density and further k-points of its own for the field's response): 13 s on one H100 GPU.", "Our DFT code, r²SCAN DFPT Γ-point phonons with their ground state (20 atoms, 162 k-points): 4.8 min on 16 vCPUs (AMD EPYC).", "pydefect, finite-size charge corrections, 45 runs: 2 to 4 s each on 4 vCPUs, summing to 2.1 min.", "Its runs, timed or not, include those on the perfect crystal, and the semilocal search for the defect's structures."]}}